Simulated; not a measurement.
{"formula": "KTl2ReCl8", "space_group": "P2/m", "property": "band gap", "method": {"name": "HSE06, without phonons or spin–orbit coupling", "program": "dft", "known_error": "In our tests HSE06 and r²SCAN disagreed on which magnets are half-metals, as on Co₂MnSi and Co₂FeSi, and we have no test of one spin's gap against measurement."}, "notes": ["HSE06 exaggerates a metal's splitting of the spins, and can make a half-metal of one that really has no such gap, or no moments.", "The calculation keeps the crystal's symmetry, so it could miss a gap that needs orbitals or charges to order, or atoms to pair.", "Spin–orbit coupling, which is left out, can open a gap in a partly filled 4d or 5d shell.", "The remaining notes are on the crystal's structure and ground state.", "Without a U, r²SCAN+rVV10 can turn an insulating oxide or halide with moments into a metal.", "The magnetic orders were compared without spin–orbit coupling, which is strong on Re, and can change which is lowest.", "r²SCAN+rVV10 can give a metal moments that are too large, or that the real one lacks, and can choose the wrong order."], "caution": "The crystal's structure or ground state is in some doubt; see the notes after the results.", "values": {"band_gap_eV": 0.0, "gap_of_one_spin_eV": 1.99}, "structure": {"cell": {"a": 5.746, "b": 8.925, "c": 7.363, "beta": 114.29}, "sites": [["K", "1a", 0, 0, 0], ["Tl", "2k", 0, 0.2427, 0.5], ["Re", "1b", 0, 0.5, 0], ["Cl", "2m", 0.3076, 0, 0.728], ["Cl", "2n", 0.233, 0.5, 0.8096], ["Cl", "4o", 0.2617, 0.3127, 0.2101]], "relaxed_in": "r²SCAN+rVV10", "starting_structure": "a calculated one from the Alexandria database"}, "ground_state": {"method": "r²SCAN+rVV10", "program": "dft", "energy_above_hull_meV_per_atom": 106, "band_gap_eV": 0.0, "band_gap_with_spin_orbit_eV": 0.0, "magnetic_order": "ferromagnetic"}, "notes_on_the_results": {"notes": ["It is a half-metal in HSE06: the minority spin has a gap of 1.99 eV, with the Fermi level about 0.5 eV above the gap's lower edge.", "In r²SCAN+rVV10 it is a half-metal too.", "The remaining notes are on the crystal's structure and ground state.", "The crystal's strongest bonds, judged by their lengths, formed layers before its relaxation, and now form a three-dimensional network.", "The ground state's Fermi level lies about 0.5 eV below a gap of about 0.4 eV, with 1 hole between them for every 12 atoms."]}, "run_times": {"this_property": ["HSE06 single point with band energies (12 atoms, 48 k-points, bands at 14 k-points, spin-polarised): 88 s on 16 vCPUs (Intel Xeon).", "HSE06 single point with band energies (12 atoms, 48 k-points, bands at 14 k-points, spin-polarised): 60 s on 32 vCPUs (Intel Xeon).", "PBEsol+U single point, 6 runs (12 atoms, 8 k-points, spin-polarised): 10 to 16 s each on 4 vCPUs (Intel Xeon), summing to 86 s.", "PBEsol+U search for the lowest filling of the orbitals (12 atoms, 8 k-points, spin-polarised, light settings): 58 s on 4 vCPUs (Intel Xeon).", "Together these used 65 vCPU-minutes."]}}